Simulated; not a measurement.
{"molecule": "MnCp(CO)2(PF3)", "what": "The cross section and rate for the ionisation of dicarbonyl(cyclopentadienyl)(trifluorophosphine)manganese by electrons, with its polarisability, in the gas", "formula": "C7H5F3MnO2P", "ligands": {"Cp": "cyclopentadienyl", "CO": "carbonyl", "PF3": "trifluorophosphine"}, "about": "Each species is calculated as one molecule in vacuum, in its lowest form found. Molecules are chosen to fill series, and some have never been made.", "series": ["The ions of MnCp(CO)2L (L neutral), in the gas"], "method": {"structure": "The lowest form found of the neutral, a singlet, from starts that the learned potential OrbMol-v2 proposed. It was relaxed in ωB97X-D3(BJ), in PySCF.", "cross_section": "The binary-encounter-Bethe (BEB) model of Kim and Rudd (Phys. Rev. A 50, 3954), a formula with no fitted constant, on the binding and kinetic energies of Hartree–Fock orbitals from PySCF 2.15.1. Those are in def2-TZVP. The level with the largest share (52%) of the orbital that ωB97X-D3(BJ)'s ion lacks is moved to ωB97M-V's vertical ionisation energy, as is any that lies above that, and the others keep Hartree–Fock's energies, which are often too deep. The rates depend strongly on those levels, so they're rougher than the peak. It's the total over all the ions that a collision gives, but leaves out excitation followed by autoionisation. Orbitals of like energies are listed together. Atoms beyond Ne have that basis uncontracted, and SBKJC core potentials, after Huo and Kim (Chem. Phys. Lett. 319, 576). Ionisation from those cores is left out.", "on_G₀W₀'s_levels": "The same sum, on ωB97X-D3(BJ)'s orbitals in that basis, with their binding energies from PySCF's G₀W₀ (density-fitted, by analytic continuation), and with no level moved. Each estimates a band of the photoelectron spectrum, without spin–orbit coupling, though beyond about 20 eV a real band often breaks up into satellites. Levels that DFT puts deeper than 40 eV only keep DFT's energies, and are marked so. A level's make-up is Löwdin's, in the free atoms' orbitals.", "dipole_and_polarisability": "ωB97M-V without its VV10 term, in PySCF, with all electrons in x2c-TZVPPall and diffuse functions. The polarisability is the electronic part alone, from the dipole in small static fields."}, "checks_against_measurements": ["On 1 measured peak cross section of a transition metal's compound, BEB on Hartree–Fock's levels is off by 0.30 Å² (2.0%), but that is too few to judge. BEB on G₀W₀'s levels is off by 9.7%.", "The rates, and the cross sections away from the peak, aren't checked.", "On 23 measured first photoelectron bands of transition metals' compounds (mostly closed shells), G₀W₀ is off by a mean of 0.25 eV (2.6%) and at most 0.7 eV, which passes the limit of 5% that was set beforehand. Their deeper levels aren't checked.", "On 16 measured polarisabilities (of hydrides, halides, three metallocenes and OsO4), ωB97M-V is off by a mean of 0.31 Å³ (3.6%), which passes the limit of 6% that was set beforehand, as do its trends. It had no case like this one, so this counts as unchecked."], "doubts": ["Some of these results are doubtful; see the notes after them."], "vertical_ionisation_energy_eV": {"ωB97M-V": 7.94, "PBE0-D3(BJ)": 8.0, "r²SCAN-D4": 8.13, "B2GP-PLYP-D3(BJ)": 8.83}, "Hartree–Fock_orbitals_[binding_eV,kinetic_eV,electrons]": [[9.5, 49.6, 2], [9.5, 56.7, 2], [10.8, 96.6, 2, "moved to the ionisation energy"], [10.9, 106.7, 2, "moved to the ionisation energy"], [11.9, 131.0, 2], [13.8, 50.0, 2], [14.8, 38.2, 6], [15.6, 35.6, 4], [16.6, 57.2, 2], [17.3, 53.7, 6], [17.6, 52.5, 2], [18.3, 90.7, 2], [18.5, 61.0, 2], [18.6, 87.7, 2], [18.7, 78.5, 2], [19.9, 45.2, 2], [19.9, 66.2, 2], [19.9, 80.8, 2], [20.7, 38.4, 4], [21.2, 66.7, 2], [21.7, 72.8, 6], [22.3, 61.6, 2], [25.3, 61.9, 2], [26.8, 41.5, 4], [32.5, 38.6, 2], [40.8, 77.2, 4], [44.7, 104.7, 4], [46.2, 92.7, 2], [67.6, 93.1, 6], [105.3, 51.0, 2], [307.1, 436.0, 14], [561.9, 794.4, 4], [716.9, 1013.4, 6]], "BEB_cross_section_Å²": {"8 eV": 0.0103, "10 eV": 0.504, "12 eV": 1.33, "15 eV": 2.59, "20 eV": 5.86, "30 eV": 12.9, "50 eV": 20.1, "70 eV": 22.6, "100 eV": 23.3, "200 eV": 20.2, "500 eV": 12.8, "1000 eV": 7.99}, "its_peak": {"eV": 95, "Å²": 23.3}, "BEB_rate_coefficient_for_Maxwellian_electrons_m³_per_s": {"kT = 2 eV": {"value": 6.8e-16, "with_the_methods'_highest_and_lowest_ionisation_energies": [5e-16, 6.8e-16]}, "kT = 3 eV": {"value": 4.3e-15, "with_the_methods'_highest_and_lowest_ionisation_energies": [3.5e-15, 4.3e-15]}, "kT = 5 eV": {"value": 2.5e-14, "with_the_methods'_highest_and_lowest_ionisation_energies": [2.2e-14, 2.5e-14]}, "kT = 10 eV": {"value": 1.3e-13, "with_the_methods'_highest_and_lowest_ionisation_energies": [1.3e-13, 1.3e-13]}}, "on_G₀W₀'s_levels": {"G₀W₀_levels_[binding_eV,kinetic_eV,electrons,make-up]": [[8.1, 104.2, 4, "60% Mn 3d, 22% C 2p"], [8.5, 124.7, 2, "74% Mn 3d"], [10.0, 56.2, 4, "70% C 2p, 24% Mn 3d"], [12.3, 62.8, 2, "28% F 2p"], [13.7, 39.6, 6, "73% C 2p"], [14.1, 46.5, 2, "52% C 2p"], [14.6, 38.7, 2, "65% C 2p, 24% H 1s"], [14.6, 55.7, 2, "36% C 2p, 25% O 2p"], [15.2, 56.0, 2, "58% O 2p, 30% C 2p"], [15.5, 73.8, 4, "52% F 2p, 30% O 2p"], [15.5, 92.5, 2, "99% F 2p"], [15.7, 56.9, 6, "41% O 2p, 30% C 2p"], [15.8, 71.1, 2, "50% F 2p, 26% O 2p"], [17.1, 81.3, 4, "97% F 2p"], [18.2, 64.8, 2, "57% F 2p"], [18.3, 38.8, 2, "43% C 2p, 23% H 1s"], [18.4, 71.0, 2, "42% O 2p"], [18.8, 41.2, 4, "42% C 2p, 22% C 2s"], [18.9, 57.3, 2, "24% C 2s, 23% O 2p"], [18.9, 60.6, 2, "52% F 2p"], [19.0, 73.1, 2, "67% F 2p"], [22.3, 61.8, 2, "55% F 2p, 24% P 3s"], [23.2, 42.7, 4, "55% C 2s, 30% C 2p"], [27.7, 39.4, 2, "62% C 2s, 25% C 2p"], [34.1, 78.2, 4, "57% O 2s"], [38.0, 105.4, 4, "88% F 2s"], [39.4, 90.2, 2, "75% F 2s"], [58.2, 92.8, 6, "98% Mn 3p", "DFT's"], [90.8, 50.7, 2, "94% Mn 3s", "DFT's"], [281.2, 435.4, 14, "99% C 1s", "DFT's"], [524.7, 793.7, 4, "100% O 1s", "DFT's"], [674.8, 1012.8, 6, "100% F 1s", "DFT's"]], "BEB_cross_section_Å²": {"10 eV": 0.468, "12 eV": 1.34, "15 eV": 2.97, "20 eV": 7.6, "30 eV": 15.9, "50 eV": 23.8, "70 eV": 26.5, "100 eV": 27.0, "200 eV": 23.1, "500 eV": 14.5, "1000 eV": 9.04}, "its_peak": {"eV": 92, "Å²": 27.1}, "BEB_rate_coefficient_for_Maxwellian_electrons_m³_per_s": {"kT = 2 eV": 7.2e-16, "kT = 3 eV": 4.9e-15, "kT = 5 eV": 3e-14, "kT = 10 eV": 1.6e-13}, "agreement": "Its first level, at 8.03 eV, is 1% above ωB97M-V's vertical ionisation energy. Its peak is 16% above that on Hartree–Fock's levels, and its rate at kT = 3 eV is 14% above theirs."}, "in_ωB97M-V": {"dipole_moment_D": 3.22, "mean_polarisability_Å³": 18.9}, "atoms_in_ωB97X-D3(BJ)_Å": "Mn 0.000 0.000 0.000; C -0.640 1.965 0.508; C -1.640 1.020 0.898; C -1.065 0.129 1.840; C 0.298 0.513 2.043; C 0.551 1.650 1.224; H -0.766 2.785 -0.197; H -2.664 0.984 0.529; H -1.572 -0.708 2.318; H 1.010 0.033 2.713; H 1.493 2.194 1.164; C -0.882 -0.128 -1.555; O -1.483 -0.170 -2.533; C 0.172 -1.776 0.176; O 0.270 -2.908 0.339; F 2.230 -0.833 -2.104; P 1.833 0.158 -0.958; F 2.200 1.493 -1.700; F 3.155 0.046 -0.116", "notes_on_the_results": {"doubts": ["The double hybrid lies 0.69 eV outside the other functionals' range for the vertical ionisation energy. Either side may be wrong, as where one determinant describes a species badly."]}, "run_times": ["ωB97X-D3(BJ) relaxations of a neutral species, with its vibrations, and its single points in four functionals and with spin–orbit coupling, and its ions at that structure, its Hartree–Fock orbitals and its dipole in small fields, in PySCF (19 atoms): 1,930 s on 16 vCPUs (AMD EPYC).", "ωB97X-D3(BJ) single points of a neutral and its cation, with the neutral's Hartree–Fock orbitals and G0W0 levels, in PySCF (19 atoms): 434 s on 16 vCPUs (Intel Xeon)."]}